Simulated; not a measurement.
{"formula": "Ni2MnSnO6", "space_group": "R3", "property": "piezoelectric response", "method": {"name": "r²SCAN+U (U = 2.4 eV on Ni and 1.7 eV on Mn), from the Berry phases and stresses of strained cells, the Born charges and the vibrations at Γ, at 0 K, with those charges from Berry phases, and with the electronic permittivity in HSE06, in its magnetic order", "program": "dft", "known_error": "In our tests of r²SCAN on three crystals like wurtzite, d₃₃ was 2 to 20% from the measured one, and a soft crystal's coefficients, or those whose electrons' and atoms' parts largely cancel, can be much further off; none of those tests was on a magnet."}, "notes": ["Perturbation theory here doesn't take r²SCAN with spin, so the electronic permittivity, on which k² and g rest in part, is HSE06's. In our tests HSE06's electronic permittivity was 5% below the measured one in MnO, and 7 to 25% below PBEsol+U's in four oxides.", "The coefficients are the independent ones of one domain, in Voigt's notation, with x along a and y in the plane of a and b. e is for a held strain, and d for a free crystal. Both change sign in the inverted crystal.", "The values leave out spin–orbit coupling.", "The remaining notes are on the crystal's structure and ground state.", "In our tests on oxides, the gap in r²SCAN with a U missed measured ones by 0.5 eV on average, and was about as often too wide as too narrow.", "r²SCAN+U can choose the wrong magnetic order, or give one to a crystal that really has none."], "caution": "Some of these results are doubtful; see the notes after them.", "values": {"largest_longitudinal_e_C_per_m2": 0.48, "largest_longitudinal_d_pC_per_N": 2.2, "largest_shear_d_pC_per_N": 4.4, "size_of_hydrostatic_d_pC_per_N": 0.2, "largest_longitudinal_g_mV_m_per_N": 19.9, "largest_thickness_coupling_k2_percent": 0.6, "largest_shear_thickness_coupling_k2_percent": 1.4, "largest_clamped_film_e31f_C_per_m2": 0.56, "largest_harvesting_figure_GPa": 2.9, "e_C_per_m2": {"e11": 0.32, "e14": 0.13, "e15": 0.32, "e22": 0.13, "e31": 0.0, "e33": 0.08}, "d_pC_per_N": {"d11": 1.6, "d14": 1.3, "d15": 2.7, "d22": 0.6, "d31": -0.1, "d33": 0.4}, "elastic_constants_GPa": {"C11": 346, "C12": 148, "C13": 143, "C33": 306, "C44": 115, "C14": -5.3, "C15": 2.5}}, "structure": {"cell": {"a": 5.086, "c": 13.675}, "sites": [["Ni", "3a", 0, 0, 0], ["Ni", "3a", 0, 0, 0.4973], ["Mn", "3a", 0, 0, 0.699], ["Sn", "3a", 0, 0, 0.204], ["O", "9b", 0.0331, 0.6931, 0.7674], ["O", "9b", 0.0436, 0.3721, 0.2722]], "relaxed_in": "r²SCAN+U (U = 2.4 eV on Ni and 1.7 eV on Mn)", "starting_structure": "a calculated one from the Alexandria database"}, "ground_state": {"method": "r²SCAN+U", "program": "dft", "energy_above_hull_meV_per_atom": 64, "magnetic_order": "ferrimagnetic"}, "notes_on_the_results": {"notes": ["The longitudinal e is largest in size along (x, y, z) = (−0.35, 0.84, 0.40), at +0.48 C/m². Of that, −0.01 comes from the electrons with the atoms held, and +0.49 from the atoms' shifts.", "A plate's most nearly longitudinal thickness vibration has a coupling k² of up to 0.6%, with the plate's normal along (x, y, z) = (−0.37, 0.86, 0.36). Along it, the static permittivity with the cell held is 12.2, and the stiffness against stretching is 356 GPa. A shear thickness vibration's k² is up to 1.4%, with the normal along (x, y, z) = (0.28, 0.94, 0.19). Its motion is along (x, y, z) = (−0.41, −0.09, 0.91), with an e of 0.42 C/m² in size and a stiffness at zero field of 113 GPa. The static permittivity along that normal is 12.0.", "In a film that its substrate holds in the plane, the transverse coefficient e₃₁,f, which is the charge on its faces for a stretch in the plane, is up to 0.56 C/m² in size, with the film's normal along (x, y, z) = (−0.43, 0.84, 0.34). With that normal, e₃₁,f is −0.56 C/m² for a stretch along (x, y, z) = (0.86, 0.28, 0.42), against −0.21 for one across that. Of the −0.56, −0.07 comes from the electrons with the atoms held, and −0.49 from the atoms' shifts. The harvesting figure e₃₁,f²/ε is up to 2.9 GPa, with the normal along (x, y, z) = (−0.43, 0.85, 0.31), where the film's relative permittivity is 12.2.", "In size, the largest longitudinal d is 2.2 pC/N, along (x, y, z) = (−0.37, 0.85, 0.36). The largest voltage coefficient g of a plate with electrodes on its faces, which is d over the free crystal's permittivity, both along its normal, is 19.9 mV m/N, along (x, y, z) = (−0.38, 0.86, 0.33). The largest shear coefficient of any cut is 4.4 pC/N in size, with the field along (x, y, z) = (0.13, 0.99, 0.09), and the shear in a plane that contains the field. The hydrostatic coefficient, which is the polarisation that an equal pressure on all sides gives, is 0.2 pC/N in size. For a field along the polar axis, in whichever sense gives the larger result, the least of the three principal strain coefficients is −0.1 pC/N. That is no further from zero than its error of 0.8 pC/N, so its sign isn't settled.", "For comparison, the crystal was relaxed again and calculated wholly in PBEsol, with a U of 3.9 eV on Mn and 6.2 eV on Ni. Its volume there is 0.4% larger. Its gap on the k-mesh is then 1.25 eV. That gives a largest longitudinal e of 0.44 C/m² and d of 2.2 pC/N. That relaxation, and any run in PBEsol with phonons or Berry phases, count in this record's times, but not in its values."]}, "run_times": {"this_property": ["r²SCAN+U finite-difference Γ-point phonons with their ground state (10 atoms, 162 k-points, spin-polarised): 3.2 min on 16 vCPUs (Intel Xeon).", "r²SCAN+U single point with Berry-phase polarisation, 2 runs (10 atoms, spin-polarised): 26 s (6×6×6 k-mesh) and 42 s (7×7×7 k-mesh) on 4 vCPUs (Intel Xeon).", "r²SCAN+U single point with Berry-phase polarisation, 24 runs (10 atoms, spin-polarised): from 8 s to 69 s (both of those: 6×6×6 k-mesh) on 16 vCPUs, summing to 10 min.", "HSE06 single point (10 atoms, 50 k-points, spin-polarised): 9 s on 16 vCPUs (AMD EPYC).", "HSE06 DFPT permittivity and Born charges with their ground state (10 atoms, 50 k-points, further k-points of its own for the field's response, spin-polarised): 3.1 min on 16 vCPUs (Intel Xeon).", "PBEsol+U single point, 2 runs (10 atoms, spin-polarised): 9 s (98 k-points) and 18 s (432 k-points) on 4 vCPUs (AMD EPYC).", "PBEsol+U relaxation (10 atoms, 98 k-points, spin-polarised, 6 steps): 15 s on 4 vCPUs (AMD EPYC).", "PBEsol+U single point with band energies (10 atoms, 432 k-points, bands at 92 k-points, spin-polarised): 11 s on 16 vCPUs (AMD EPYC).", "PBEsol+U single point with band energies, 2 runs (10 atoms, 432 k-points, spin-polarised): 25 s (bands at 45 k-points) and 27 s (bands at 68 k-points) on 4 vCPUs (AMD EPYC).", "PBEsol+U DFPT Γ-point phonons, permittivity and Born charges with their ground state (10 atoms, 6×6×6 k-mesh, further k-points of its own for the field's response, spin-polarised): 1.7 min on 16 vCPUs (Intel Xeon).", "PBEsol+U single point with Berry-phase polarisation (10 atoms, 7×7×7 k-mesh, spin-polarised): 27 s on 4 vCPUs (Intel Xeon).", "PBEsol+U single point with Berry-phase polarisation, 4 runs (10 atoms, 7×7×7 k-mesh, spin-polarised): 10 to 39 s each on 16 vCPUs, summing to 1.8 min.", "Together these used 5.6 vCPU-hours."]}}